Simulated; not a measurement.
{"material": "R-3m Bi₃Se₄(0001) on C2/m TaTe₂(20-1)", "family": "joints between two conductors", "design": {"substrate": "TaTe2", "film": "Bi3Se4", "fit": 1}, "method": "One abrupt interface between two stoichiometric slabs in vacuum, at 0 K, with the film strained to the substrate. Indices are on the axes of each space group's standard setting. Each crystal was relaxed beforehand in r²SCAN+rVV10 in VASP. The learned potential PET-MAD ranked its faces and endings, and with D3 chose the arrangement, and but for magnetic metals and some other magnets set the film's thinning and inner displacements and each slab's far face, which DFT holds as they are. r²SCAN+rVV10 in our DFT code (PAW, 480 eV, dipole correction) relaxed up to 6 Å on each side of the interface, and the same atoms of each slab alone, for up to three pairs of endings. The values are those of the pair with the highest work of separation less the cost of its two cuts, which is the potential's less what the bare slabs gain in DFT.", "check_against_measurements": {"summary": "The works were compared with published values for 30 pairs. The 6 pairs of solid elements, whose values rest on estimated surface energies, were 0.27 J/m² off (root mean square), but the 24 of a metal on a carbide, nitride or boride, mostly measured as liquid drops and then raised by 28% (the median by which the solid metals' calculated surface energies exceed their liquids' measured surface tensions), were 1.3 J/m² too high on average, and their differences hardly beat predicting none (1.15 against 1.26 J/m²). The work functions of 41 faces, nearly all of elements, were 0.31 eV off, and 0.11 eV too low on average. Works between other compounds, and the distance, are unchecked. About a fifth of the library was added after this comparison: most of its magnets, ordered alloys and semimetals, every crystal of over 24 atoms, and those with Pr, Nd or a noble gas.", "properties": {"work of separation": {"bar": "missed, with an error in a change of 1.18 J/m², against a bar of 0.45 and 1.44 for predicting no change", "least_change_taken_as_resolved": "1.45 J/m²"}, "contact potential": {"bar": "missed, with an error in a change of 0.41 eV, against a bar of 0.30 and 0.82 for predicting no change", "least_change_taken_as_resolved": "0.45 eV"}}}, "warnings": ["Nothing tests how far the two crystals would react in time, or whether this interface could be grown. Other faces, endings or oxygen contents can give very different values."], "substrate": {"formula": "TaTe2", "space_group": "C2/m", "lattice_lengths_A": [14.91, 3.671, 9.456], "face": "(20-1)", "cells_in_the_ending": 1, "outer_planes_before_relaxing": "Te₂, Te at 0.6 Å, Ta₃ at 2.0 Å", "on_the_relaxed_bare_face": "each element's outermost atom lies at a depth of 0.0 Å for Te and 2.0 Å for Ta", "bare_work_function_eV": 4.98}, "film": {"formula": "Bi3Se4", "space_group": "R-3m", "lattice_lengths_A": [4.327, 4.327, 37.874], "face": "(0001)", "cells_in_the_ending": 1, "outer_planes_before_relaxing": "Se, Bi at 1.4 Å", "on_the_relaxed_bare_face": "each element's outermost atom lies at a depth of 0.0 Å for Se and 1.4 Å for Bi", "note": "The lattice lengths are the unstrained crystal's, and the bare levels the strained film's.", "bare_work_function_eV": 4.56}, "fit": "9 cells of Bi₃Se₄(0001) on 4 of TaTe₂(20-1), with [10-10] along [010], in 142.1 Å² and 135 atoms; the film is strained by −0.6% and −2.0% in the plane and +2.2% along its normal", "values": {"work_of_separation_J_per_m2": 0.28, "shortest_distance_across_A": 3.47, "contact_potential_eV": -0.42}, "standard_errors": {}, "definitions": {"work_of_separation_J_per_m2": "The energy to part the interface into two relaxed slabs, with the film still strained.", "shortest_distance_across_A": "The shortest distance between an atom of the substrate and one of the film.", "contact_potential_eV": "The film's work function less the substrate's, on the bare faces that join."}, "search": ["the learned potential PET-MAD, with D3's dispersion, relaxed 32 placings, and has a work of separation of 0.27 J/m² for this one", "TaTe₂ ends, before relaxing and in one cell of its face, in Te₂, Te at 0.6 Å, Ta₃ at 2.0 Å", "Bi₃Se₄ ends, before relaxing and in one cell of its face, in Se, Bi at 1.4 Å"], "other_endings": [], "bonding": "shortest distance across 3.47 Å (Se–Te, the film's atom first); contacts within 1.17 times their covalent radii and 0.7 Å of both atoms' shortest: none", "structure": {"cell_A": [[7.342, 0.0, 0.0], [3.671, 19.352, 0.0], [0.0, 0.0, 38.4]], "symbols": "Te Te Te Ta Ta Ta Te Te Te Te Te Te Ta Ta Ta Te Te Te Te Te Te Ta Ta Ta Te Te Te Te Te Te Ta Ta Ta Te Te Te Te Te Te Ta Ta Ta Te Te Te Te Te Te Ta Ta Ta Te Te Te Te Te Te Ta Ta Ta Te Te Te Te Te Te Ta Ta Ta Te Te Te Se Bi Se Bi Se Bi Se Se Bi Se Bi Se Bi Se Se Bi Se Bi Se Bi Se Se Bi Se Bi Se Bi Se Se Bi Se Bi Se Bi Se Se Bi Se Bi Se Bi Se Se Bi Se Bi Se Bi Se Se Bi Se Bi Se Bi Se Se Bi Se Bi Se Bi Se", "substrate_atoms": 72, "positions_from_the_learned_potential_A": [[3.66, 8.56, 7.14], [1.83, 5.48, 7.18], [3.66, 2.15, 7.64], [1.83, 9.24, 9.05], [3.66, 6.46, 9.1], [1.83, 3.7, 9.17], [1.82, 1.12, 10.54], [1.83, 7.43, 11.02], [3.66, 4.38, 11.08], [3.66, 2.11, 13.93], [3.65, 8.8, 14.1], [1.84, 5.37, 14.44], [1.87, 2.8, 15.86], [0.3, 0.01, 15.87], [3.84, 6.84, 15.86], [3.65, 4.35, 17.45], [1.82, 1.11, 17.95], [1.84, 7.6, 17.66], [5.5, 18.23, 7.14], [3.66, 15.16, 7.18], [5.5, 11.82, 7.64], [3.67, 18.92, 9.05], [5.5, 16.14, 9.1], [3.66, 13.37, 9.17], [3.66, 10.79, 10.54], [3.67, 17.11, 11.02], [5.5, 14.06, 11.08], [5.49, 11.78, 13.95], [5.5, 18.35, 13.8], [3.63, 15.08, 14.4], [3.59, 12.5, 15.83], [8.85, 9.77, 15.87], [5.46, 16.65, 15.89], [5.47, 14.05, 17.27], [3.62, 10.61, 17.67], [3.66, 17.28, 17.85], [7.33, 8.56, 7.14], [5.5, 5.48, 7.18], [7.33, 2.15, 7.64], [5.5, 9.24, 9.05], [7.33, 6.46, 9.1], [5.5, 3.7, 9.17], [5.5, 1.12, 10.54], [5.5, 7.43, 11.02], [7.33, 4.38, 11.08], [7.35, 2.11, 13.98], [7.35, 8.68, 13.81], [5.54, 5.39, 14.26], [5.44, 2.92, 15.88], [3.36, 0.03, 15.87], [7.25, 6.94, 15.86], [7.34, 4.39, 17.36], [5.51, 0.92, 17.6], [5.53, 7.64, 17.86], [9.17, 18.23, 7.14], [7.33, 15.16, 7.18], [9.17, 11.82, 7.64], [7.34, 18.92, 9.05], [9.17, 16.14, 9.1], [7.33, 13.37, 9.17], [7.33, 10.79, 10.54], [7.34, 17.11, 11.02], [9.17, 14.06, 11.08], [9.13, 11.79, 13.88], [9.17, 18.49, 14.09], [7.31, 15.04, 14.45], [7.35, 12.45, 15.85], [5.76, 9.69, 15.87], [9.15, 16.6, 15.93], [9.14, 14.03, 17.39], [7.28, 10.76, 17.95], [7.28, 17.31, 17.83], [5.04, 18.64, 31.26], [3.82, 16.49, 29.83], [9.96, 18.65, 27.81], [8.75, 16.5, 26.14], [3.88, 16.52, 24.47], [10.01, 18.65, 22.46], [8.82, 16.47, 21.04], [5.04, 1.44, 31.26], [7.5, 18.64, 29.83], [2.61, 1.45, 27.81], [5.08, 18.65, 26.14], [7.55, 18.65, 24.47], [2.65, 1.48, 22.48], [5.15, 18.63, 21.08], [5.04, 5.74, 31.26], [3.82, 3.59, 29.83], [2.61, 5.75, 27.81], [1.41, 3.6, 26.14], [3.87, 3.62, 24.47], [2.65, 5.74, 22.43], [1.44, 3.6, 20.97], [1.37, 3.59, 31.26], [7.5, 1.44, 29.83], [6.29, 3.6, 27.81], [5.08, 1.45, 26.14], [7.53, 1.44, 24.48], [6.34, 3.62, 22.44], [5.08, 1.48, 21.06], [5.04, 10.04, 31.26], [3.82, 7.89, 29.83], [2.61, 10.05, 27.81], [8.75, 7.9, 26.14], [3.84, 7.9, 24.48], [2.67, 10.09, 22.49], [8.73, 7.95, 21.11], [8.71, 7.89, 31.26], [7.5, 5.74, 29.83], [6.29, 7.9, 27.81], [5.08, 5.75, 26.14], [7.55, 5.74, 24.48], [6.3, 7.9, 22.51], [5.12, 5.74, 21.01], [5.04, 14.34, 31.26], [3.82, 12.19, 29.83], [9.96, 14.35, 27.81], [8.75, 12.2, 26.14], [3.9, 12.2, 24.48], [10.05, 14.35, 22.45], [8.84, 12.24, 21.0], [8.71, 12.19, 31.26], [7.5, 10.04, 29.83], [6.29, 12.2, 27.81], [5.08, 10.05, 26.14], [7.53, 10.07, 24.47], [6.36, 12.23, 22.43], [5.12, 10.05, 21.06], [8.71, 16.49, 31.26], [7.5, 14.34, 29.83], [6.29, 16.5, 27.81], [5.08, 14.35, 26.14], [7.56, 14.33, 24.48], [6.35, 16.47, 22.47], [5.14, 14.36, 20.96]], "relaxed_positions_A": [[3.66, 8.56, 7.14], [1.83, 5.48, 7.18], [3.66, 2.15, 7.64], [1.83, 9.24, 9.05], [3.66, 6.46, 9.1], [1.83, 3.7, 9.17], [1.82, 1.12, 10.54], [1.83, 7.43, 11.02], [3.66, 4.38, 11.08], [3.66, 1.96, 13.92], [3.66, 8.66, 14.09], [1.84, 5.25, 14.36], [1.83, 2.72, 15.81], [0.35, -0.09, 15.88], [3.7, 6.74, 15.88], [3.66, 4.22, 17.38], [1.83, 1.05, 17.94], [1.84, 7.51, 17.75], [5.5, 18.23, 7.14], [3.66, 15.16, 7.18], [5.5, 11.82, 7.64], [3.67, 18.92, 9.05], [5.5, 16.14, 9.1], [3.66, 13.37, 9.17], [3.66, 10.79, 10.54], [3.67, 17.11, 11.02], [5.5, 14.06, 11.08], [5.5, 11.65, 13.91], [5.5, 18.18, 13.81], [3.65, 14.97, 14.4], [3.65, 12.43, 15.82], [8.83, 9.6, 15.85], [5.49, 16.47, 15.9], [5.49, 13.91, 17.34], [3.65, 10.52, 17.63], [3.67, 17.19, 17.85], [7.33, 8.56, 7.14], [5.5, 5.48, 7.18], [7.33, 2.15, 7.64], [5.5, 9.24, 9.05], [7.33, 6.46, 9.1], [5.5, 3.7, 9.17], [5.5, 1.12, 10.54], [5.5, 7.43, 11.02], [7.33, 4.38, 11.08], [7.34, 1.95, 13.91], [7.34, 8.52, 13.79], [5.52, 5.29, 14.33], [5.5, 2.79, 15.82], [3.32, -0.1, 15.87], [7.33, 6.78, 15.85], [7.34, 4.26, 17.36], [5.52, 0.84, 17.6], [5.53, 7.52, 17.8], [9.17, 18.23, 7.14], [7.33, 15.16, 7.18], [9.17, 11.82, 7.64], [7.34, 18.92, 9.05], [9.17, 16.14, 9.1], [7.33, 13.37, 9.17], [7.33, 10.79, 10.54], [7.34, 17.11, 11.02], [9.17, 14.06, 11.08], [9.15, 11.65, 13.91], [9.17, 18.32, 14.12], [7.33, 14.93, 14.41], [7.33, 12.38, 15.83], [5.83, 9.59, 15.85], [9.14, 16.44, 15.95], [9.16, 13.89, 17.38], [7.32, 10.67, 17.94], [7.3, 17.21, 17.85], [5.04, 18.65, 31.27], [3.83, 16.5, 29.84], [9.96, 18.66, 27.82], [8.76, 16.51, 26.15], [3.86, 16.52, 24.51], [10.02, 18.64, 22.48], [8.81, 16.47, 21.09], [5.04, 1.45, 31.27], [7.5, 18.65, 29.84], [2.62, 1.45, 27.82], [5.09, 18.66, 26.15], [7.52, 18.65, 24.51], [2.65, 1.46, 22.5], [5.11, 18.62, 21.1], [5.04, 5.75, 31.27], [3.83, 3.6, 29.84], [2.62, 5.75, 27.82], [1.42, 3.61, 26.15], [3.84, 3.61, 24.5], [2.66, 5.73, 22.48], [1.43, 3.6, 21.04], [1.37, 3.6, 31.27], [7.5, 1.45, 29.84], [6.29, 3.6, 27.82], [5.09, 1.46, 26.15], [7.51, 1.45, 24.52], [6.33, 3.6, 22.47], [5.07, 1.47, 21.1], [5.04, 10.05, 31.27], [3.83, 7.9, 29.84], [2.62, 10.05, 27.82], [8.76, 7.91, 26.15], [3.82, 7.9, 24.52], [2.67, 10.08, 22.51], [8.72, 7.94, 21.16], [8.71, 7.9, 31.27], [7.5, 5.75, 29.84], [6.29, 7.9, 27.82], [5.09, 5.76, 26.15], [7.51, 5.75, 24.51], [6.3, 7.9, 22.54], [5.09, 5.73, 21.07], [5.04, 14.35, 31.27], [3.83, 12.2, 29.84], [9.96, 14.36, 27.82], [8.76, 12.21, 26.15], [3.88, 12.21, 24.51], [10.05, 14.34, 22.5], [8.82, 12.23, 21.05], [8.71, 12.2, 31.27], [7.5, 10.05, 29.84], [6.29, 12.2, 27.82], [5.09, 10.06, 26.15], [7.51, 10.07, 24.5], [6.36, 12.21, 22.44], [5.1, 10.04, 21.09], [8.71, 16.5, 31.27], [7.5, 14.35, 29.84], [6.29, 16.51, 27.82], [5.09, 14.36, 26.15], [7.53, 14.34, 24.51], [6.35, 16.48, 22.49], [5.11, 14.36, 21.03]], "largest_force_eV_per_A": 0.055}, "run_times": ["structure search with the learned potential PET-MAD and D3 (135 atoms): 153 s on 16 vCPUs (Intel Xeon).", "r²SCAN+rVV10 relaxation of a slab in our DFT code, 3 runs (63 to 135 atoms): 71 to 669 s each on 16 vCPUs (AMD EPYC).", "r²SCAN+rVV10 single point of a slab in our DFT code, 3 runs (63 to 135 atoms): 75 to 515 s each on 16 vCPUs (AMD EPYC, Intel Xeon)."]}